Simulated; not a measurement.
{"formula": "Rb2SbBr6", "space_group": "Fm-3m", "property": "relaxed structure and formation energy", "method": {"name": "r²SCAN+rVV10", "program": "dft"}, "notes": ["The values with spin–orbit coupling rest on a further run, with no atom moved. All the others leave it out.", "The hull is built from a list of measured and predicted phases of these elements, in the same method. Most of those were relaxed by a learned potential and then loosely by DFT, which in a few left the potential's cell as it was.", "The states at the Fermi level are averaged over about 0.1 eV.", "The formation energy is relative to bcc Rb, rhombohedral Sb and solid Br₂.", "The relaxed crystal is itself among the listed phases, one from the Materials Project."], "caution": "Some of these results are doubtful; see the notes after them.", "structure": {"cell": {"a": 10.608}, "sites": [["Rb", "8c", 0.25, 0.25, 0.25], ["Sb", "4a", 0, 0, 0], ["Br", "24e", 0.2525, 0, 0]], "relaxed_in": "r²SCAN+rVV10", "before_relaxation": {"source": "a measured one from the Crystallography Open Database", "space_group": "I4_1/amd", "origin_choice": 2, "cell": {"a": 10.706, "c": 21.695}, "sites": [["Rb", "16f", 0.2229, 0, 0], ["Sb", "4a", 0, 0.75, 0.125], ["Sb", "4b", 0, 0.25, 0.375], ["Br", "8e", 0, 0.25, 0.2549], ["Br", "8e", 0, 0.25, 0.75], ["Br", "16h", 0, 0.0097, 0.1277], ["Br", "16h", 0, 0.0148, 0.3724]]}}, "values": {"formation_energy_eV_per_atom": -1.263, "energy_above_hull_meV_per_atom": 0, "cohesive_energy_eV_per_atom": 2.75, "band_gap_eV": 0.0, "states_at_fermi_level_per_eV_per_atom": 0.34, "unenhanced_sommerfeld_coefficient_mJ_per_K2_per_mol_of_atoms": 0.8, "density_g_per_cm3": 4.3, "volume_Å3_per_atom": 33.16, "magnetic_order": "none", "formation_energy_with_spin_orbit_eV_per_atom": -1.259, "band_gap_with_spin_orbit_eV": 0.0, "states_at_fermi_level_with_spin_orbit_per_eV_per_atom": 0.35, "dimensions_of_bonding": 3, "is_polar": false, "nearest_neighbours_Å": {"Sb–Br": 2.68, "Rb–Br": 3.75}, "neighbours": {"Rb": "12 Br at 3.75 Å [RbBr₁₂ cuboctahedron]", "Sb": "6 Br at 2.68 Å [SbBr₆ octahedron]", "Br": "1 Sb at 2.68 Å and 4 Rb at 3.75 Å"}, "lowest_mixture_of_other_formulas": [{"formula": "Rb3SbBr6", "space_group": "Pnma", "share_of_atoms": 0.556, "formation_energy_eV_per_atom": -1.505, "structure_is_by_analogy": true}, {"formula": "RbSbBr6", "space_group": "C2/c", "share_of_atoms": 0.444, "formation_energy_eV_per_atom": -0.905, "structure_is_by_analogy": true}], "energy_above_that_mixture_meV_per_atom": -25}, "measured": ["The calculation began from the structure of COD 1537440 (Proceedings of the Iowa Academy of Science 75, 85, 1968).", "Measured on Rb2SbBr6 (I41/amd): volume 34.54 Å³/atom (diffraction)."], "notes_on_the_results": {"notes": ["DFT reaches this structure both by itself and after a learned potential has taken the relaxation's first steps. No distortion of lower symmetry was looked for, except any that an order of spins or orbitals brings, so the crystal may be unstable against one.", "The crystal's relaxation began in space group I4_1/amd with 36 atoms in the primitive cell, and ended within 0.03 Å of the higher symmetry of space group Fm-3m.", "Another structure of this formula, one from the Materials Project in space group I4/m, is level with the crystal, and has nearly the same volume.", "No lower state came from starting with parallel or opposed spins.", "By the formula's charges, its Sb has a partly filled s shell, so in the real crystal those ions may split into two valences and open a gap. In our tests BaBiO₃, SrBiO₃ and BiO₂ were metals with one Bi site, but had gaps in lower forms with two."], "on_the_method": {"known_error": "On compounds with a large volume per atom in our tests, it missed measured formation enthalpies by 0.06 eV per atom and volumes by 1.7% on average. Its competing phases and elements may have used any of our builds. Put on one zero, their energies agreed within 0.13 meV per atom in nine of ten, but about one magnetic run in fifty ended in another state."}}, "run_times": {"relaxation_and_ground_state": ["The learned potential PET-MAD, first guess at the structure, which DFT may not use (36 atoms): 13 s on 4 vCPUs (AMD EPYC).", "r²SCAN+rVV10 single point, 10 runs: from 8 s (18 atoms, 32 k-points, spin-polarised, light settings) to 41 s (72 atoms, 16 k-points, spin-polarised, light settings) on 16 vCPUs (AMD EPYC), summing to 3.2 min.", "r²SCAN+rVV10 single point, 6 runs: from 6 s (9 atoms, 4×4×4 k-mesh, light settings) to 19 s (18 atoms, 32 k-points, spin-polarised, light settings) on 4 vCPUs (AMD EPYC), summing to 57 s.", "r²SCAN+rVV10 relaxation, 3 runs (36 atoms): from 20 s (75 k-points, 2 steps) to 29 s (32 k-points, 7 steps) on 16 vCPUs (AMD EPYC), summing to 73 s.", "r²SCAN+rVV10 relaxation (9 atoms, 5×5×5 k-mesh, 2 steps): 8 s on 4 vCPUs (AMD EPYC).", "r²SCAN+rVV10 single point with band energies (9 atoms, 6×6×6 k-mesh, bands at 47 k-points): 7 s on 16 vCPUs (AMD EPYC).", "r²SCAN+rVV10 single point with density of states (9 atoms, 4×4×4 k-mesh, 8×8×8 k-mesh for the density of states): 14 s on 4 vCPUs (AMD EPYC).", "r²SCAN+rVV10+SOC single point with density of states (9 atoms, 4×4×4 k-mesh, 8×8×8 k-mesh for the density of states): 10 s on 16 vCPUs (AMD EPYC).", "Together these used 81 vCPU-minutes."]}}